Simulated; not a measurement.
{"formula": "LaNiPdP2", "space_group": "P4/nmm", "property": "Bader charges", "method": {"name": "r²SCAN, with Bader's analysis of the density", "program": "our DFT code", "known_error": "In our tests on over 100 crystals, our DFT code's and VASP's mean charges of an element differed by 0.01 e in the median, and by about 0.3 e at most, in perchlorates, where our DFT code's match a calculation with all the electrons."}, "notes": ["Sites are numbered by element in the order of the structure's list, and are given only where an element's atoms differ by 0.05 e or more.", "A Bader charge is not an oxidation state: in a salt it's usually smaller, and in an alloy it also counts how the atoms share the space.", "Our own script averages the atoms' charges, and gives any maximum of the density on a bond between two like atoms of a non-metal or metalloid to those atoms.", "Electrons between the atoms, as in an electride, count as an atom's unless the density has a maximum there."], "values": {"mean_charges_e": {"La": 1.62, "Ni": -0.02, "Pd": -0.26, "P": -0.67}, "charges_of_unlike_sites_e": {"P1": -0.64, "P2": -0.7}, "mean_basin_volumes_Å3": {"La": 19.5, "Ni": 11.9, "Pd": 16.9, "P": 17.3}}, "structure": {"origin_choice": 2, "cell": {"a": 4.209, "c": 9.367}, "sites": [["La", "2c", 0.25, 0.25, 0.2608], ["Ni", "2c", 0.25, 0.25, 0.6042], ["Pd", "2a", 0.75, 0.25, 0], ["P", "2b", 0.75, 0.25, 0.5], ["P", "2c", 0.25, 0.25, 0.8529]], "relaxed_in": "r²SCAN", "starting_structure": "a calculated one from the Open Quantum Materials Database"}, "ground_state": {"method": "r²SCAN", "program": "our DFT code", "energy_above_hull_meV_per_atom": 0, "magnetic_order": "none"}, "run_times": {"this_property": ["Our DFT code, r²SCAN single point with Bader charges (10 atoms, 576 k-points): 24 s on 4 vCPUs (AMD EPYC)."]}}